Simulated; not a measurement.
{"formula": "PtSnSe", "space_group": "Pca2_1", "property": "surface energy and band edges", "of": {"face": "(1 0 0)", "termination": "SnSe, with 2 Pt at 0.77 Å beneath it as cut"}, "method": {"name": "r²SCAN on a slab, with HSE06 for the band edges that are marked so", "program": "dft", "known_error": "In our tests on ten faces, ionisation energies were on average 0.4 eV off in HSE06 and 0.8 in r²SCAN, and up to 1.1 and 1.7 too low (MgO), and seven faces' affinities 0.3 and 0.4 eV off on average, and up to 0.9 and 1.2; the surface energy is untested."}, "notes": ["The band edges given are the crystal's own.", "The surface stress is rough: in our test on one face of a metal, it went from 0.8 to 1.9 N/m with the mesh and the thickness.", "The cut breaks 5.0 Pt–Se (2.61 Å) and 5.0 Pt–Sn (2.64 Å) bonds per nm², for the two new faces together.", "The slab is bare and stoichiometric. A learned potential (PET-OMat) chose its cut and starting positions, from which r²SCAN relaxed it, with its middle held. A reconstruction may have been missed.", "The values leave out spin–orbit coupling."], "caution": "Some of these results are doubtful; see the notes after them.", "structure": {"cell": {"a": 6.319, "b": 6.335, "c": 6.297}, "sites": [["Pt", "4a", 0.0009, 0.2457, 0], ["Sn", "4a", 0.1207, 0.6276, 0.1201], ["Se", "4a", 0.1223, 0.1286, 0.3783]], "relaxed_in": "r²SCAN", "starting_structure": "a calculated one from the Materials Cloud three-dimensional crystals database, as copied in the data set Massive Atomic Diversity", "slab": {"atoms": 36, "thickness_A": 19.0, "surface_cell": {"a": 6.3, "b": 6.33, "gamma": 90.0}}}, "values": {"surface_energy_J_per_m2": 1.04, "ionisation_energy_eV": 5.18, "electron_affinity_eV": 4.74, "ionisation_energy_hse06_eV": 5.27, "electron_affinity_hse06_eV": 4.62, "work_function_eV": 4.8, "gap_at_face_eV": 0.0, "tensile_surface_stress_averaged_over_directions_N_per_m": -0.5, "outer_atoms_move_out_from_slab_middle_A": {"Sn": -0.19, "Se": 0.02}}, "ground_state": {"method": "r²SCAN", "program": "dft", "energy_above_hull_meV_per_atom": 0, "magnetic_order": "none"}, "notes_on_the_results": {"notes": ["The face has states of its own at the Fermi level. Moments or a larger reconstruction could open a gap and lower the energy.", "HSE06 was run on a mesh that is coarse for a slab with no gap, so its band edges are less sure.", "The surface stress isn't converged with thickness: a thinner slab gives -0.7 N/m.", "The remaining notes are on the crystal's structure and ground state.", "In r²SCAN, a gap as narrow as this crystal's is often half the real one, or less."]}, "run_times": {"this_property": ["The learned potential PET-OMat, first guess at the structure, which DFT may not use (12 atoms): 8 s on 4 vCPUs (AMD EPYC).", "The learned potential PET-OMat, screening and relaxations of candidate slabs, 3 runs (at most 128 atoms): from 67 s (1 face) to 3.8 min (12 faces) on 16 vCPUs, summing to 7.2 min.", "r²SCAN relaxation in a fixed cell, 8 runs (cell with vacuum): from 32 s (24 atoms, 16 k-points, 5 steps) to 6.0 min (72 atoms, 18 k-points, 7 steps) on 16 vCPUs (AMD EPYC), summing to 17 min.", "r²SCAN single point, 5 runs: from 22 s (24 atoms, 9 k-points, cell with vacuum) to 57 s (24 atoms, 25 k-points, cell with vacuum) on 4 vCPUs (AMD EPYC), summing to 3.5 min.", "r²SCAN single point, 12 runs: from 29 s (36 atoms, 25 k-points, cell with vacuum) to 5.0 min (72 atoms, 36 k-points, cell with vacuum) on 16 vCPUs (AMD EPYC), summing to 24 min.", "r²SCAN single point with band energies (36 atoms, 25 k-points, bands at 16 k-points, cell with vacuum): 67 s on 16 vCPUs (AMD EPYC).", "r²SCAN single point with band energies, 2 runs (12 atoms, bands at 1 k-point): 13 s (54 k-points) and 39 s (5×5×5 k-mesh) on 4 vCPUs (AMD EPYC).", "HSE06 single point with band energies, 2 runs (12 atoms, 54 k-points): 43 s (bands at 1 k-point) and 66 s (bands at 6 k-points) on 16 vCPUs (AMD EPYC).", "HSE06 single point (12 atoms, 54 k-points): 62 s on 16 vCPUs (AMD EPYC).", "HSE06 single point, 3 runs (cell with vacuum): from 49 s (24 atoms, 9 k-points) to 11 min (48 atoms, 8 k-points) on 16 vCPUs (AMD EPYC), summing to 14 min.", "Together these used 18 vCPU-hours.", "These runs were for 4 cuts of its faces together."]}}